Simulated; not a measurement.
{"material": "amorphous Hf₃₅Mg₃₀Al₂₆Ti₉ oxide", "family": "amorphous high-κ oxides", "design": {"base": "Hf", "second": "Mg", "second_percent": 30, "third": "Al", "third_percent": 26, "fourth": "Ti", "fourth_percent": 9, "nitrogen": 0}, "nominal_atomic_percent": {"Al": 10.12, "Hf": 13.62, "Mg": 11.67, "O": 61.09, "Ti": 3.5}, "method": "One cell of this glass, which learned potentials quenched from the melt and DFT then relaxed. One cell's values scatter about the glass's. Springs kept the hot anions from pairing. So fast a quench leaves more disorder than a real glass has, and the composition may really crystallise or unmix. VASP then calculated the cells in r²SCAN+rVV10 at one k-point, without spin. A cell counts as relaxed if no force is over 0.15 eV/Å. A learned potential proposes how the ions follow a strain or a field, and directions in which it slides are pinned. That can leave one cell's modulus a fifth too high. The moduli are Voigt's averages, an upper bound. Neighbours are counted within 1.32 times the cation's usual distance to its three nearest anions, and their means are over the cations. The mean bond length averages each kind of bond's median. The formation energy is from the elements' crystals and molecules, whose runs had their own cutoff and k-meshes, with no correction. The electrons' responses are plain r²SCAN's. The spectrum is of independent electrons on a finer mesh, with the empty bands raised by HSE06's shift. Tauc's line is fitted where α is 30,000 to 200,000 per cm, and no gap is given where it ends well below the cells' lowest transitions. The index is at 633 nm, from ε∞ in a finite field, with that spectrum's dispersion.", "check_against_measurements": {"summary": "Against measurements on dense films and bulk glasses of oxides and oxynitrides, this method's mean error, and its root-mean-square error in a change, were: density 1% low and 5% (45 cases); Young's modulus 18% low and 21% (29 cases); index 1% high and 3% (34 cases); dielectric constant κ 3% low and 37% (76 cases); Tauc gap 13% low and 23% (31 cases, and 1 with no value). Over amorphous materials of all sorts, they were 1% high and 2% for 50 bond lengths, and 1% high and 13% for 53 coordination numbers. No formation energy or thermal conductivity was compared.", "properties": {"density": {"bar": "met", "least_change_taken_as_resolved": "12%"}, "Young's modulus": {"bar": "missed, with an error in a change of 21% (23% among films), against a bar of 11% and 64% for predicting no change", "least_change_taken_as_resolved": "26%"}, "refractive index": {"bar": "missed, with an error in a change of 4.1% among films, against a bar of 3.5% and 19% for predicting no change", "least_change_taken_as_resolved": "7%"}, "dielectric constant κ": {"bar": "missed, with an error in a change of 37% (45% among films), against a bar of 15% and 90% for predicting no change", "least_change_taken_as_resolved": "57%"}, "Tauc gap": {"bar": "missed, with an error in a change of 23%, against a bar of 9% and 39% for predicting no change", "least_change_taken_as_resolved": "26%"}, "mean bond length": {"bar": "missed, with an error in a change of 2.7% among films, against a bar of 2% and 22% for predicting no change", "least_change_taken_as_resolved": "4%"}, "mean coordination number": {"bar": "missed, with an error in a change of 13% (15% among films), against a bar of 10% and 69% for predicting no change", "least_change_taken_as_resolved": "17%"}}}, "atoms_in_the_cell": {"Al": 10, "Hf": 13, "Mg": 11, "O": 60, "Ti": 4}, "density_g_per_cm3": 5.862, "youngs_modulus_gpa": 141.122, "mean_coordination": 5.368, "mean_bond_length_angstrom": 2.001, "formation_energy_ev_per_atom": -3.356, "static_dielectric_constant": 14.013, "refractive_index": 1.928, "bulk_modulus_gpa": 117.468, "shear_modulus_gpa": 54.287, "electronic_dielectric_constant": 3.614, "hse06_gap_between_levels_at_gamma_ev": 4.776, "failures": [], "structure_from_the_learned_potential": {"cubic_cell_side_angstrom": 10.446, "positions_angstrom": {"Al": [[7.679, 2.483, 4.832], [0.043, 2.315, 4.435], [10.307, 10.34, 9.735], [1.297, 8.827, 7.526], [3.65, 9.764, 8.646], [5.082, 1.143, 4.256], [1.166, 5.101, 3.317], [2.247, 7.805, 2.826], [1.092, 5.525, 8.093], [2.727, 10.394, 1.242]], "Hf": [[7.368, 8.602, 4.393], [6.371, 8.984, 7.647], [3.278, 3.875, 6.098], [3.843, 3.391, 2.761], [1.081, 2.399, 1.033], [7.875, 1.81, 9.206], [9.098, 5.503, 0.299], [4.077, 6.61, 8.626], [5.784, 5.208, 0.562], [6.801, 0.698, 1.895], [5.508, 1.943, 7.336], [9.859, 10.082, 2.418], [9.101, 7.28, 7.86]], "Mg": [[8.942, 0.128, 6.321], [0.049, 8.285, 4.698], [4.458, 8.925, 3.944], [2.664, 5.306, 0.648], [8.666, 3.189, 2.161], [1.363, 2.246, 8.112], [4.001, 2.105, 10.232], [4.896, 8.399, 0.654], [9.223, 5.34, 5.053], [4.856, 6.904, 5.603], [2.034, 6.501, 5.536]], "O": [[3.689, 0.108, 4.785], [7.965, 1.748, 3.255], [5.768, 8.74, 5.742], [2.092, 2.623, 9.851], [5.845, 7.151, 3.889], [5.878, 6.709, 7.351], [8.314, 5.702, 6.901], [1.174, 9.492, 5.875], [2.338, 5.717, 9.242], [7.482, 4.245, 4.529], [3.647, 0.054, 10.23], [7.677, 2.158, 0.706], [2.607, 4.696, 4.353], [5.264, 4.896, 2.745], [10.328, 9.033, 8.558], [7.966, 9.239, 2.418], [1.45, 1.877, 5.405], [7.426, 3.12, 7.773], [0.084, 1.512, 2.808], [6.314, 9.79, 0.532], [1.932, 3.913, 2.056], [10.059, 5.781, 9.011], [3.422, 8.946, 2.028], [9.203, 9.774, 4.435], [5.736, 1.919, 9.299], [5.279, 1.836, 2.554], [1.003, 0.113, 0.692], [7.693, 4.919, 1.813], [9.979, 1.48, 8.99], [4.224, 6.539, 0.319], [2.83, 8.25, 8.087], [1.404, 4.086, 7.138], [4.991, 8.454, 9.085], [10.225, 3.962, 3.83], [7.482, 5.142, 9.645], [3.417, 2.118, 7.159], [2.829, 1.579, 1.891], [4.15, 2.674, 4.624], [0.7, 7.046, 7.057], [10.031, 3.802, 0.846], [5.31, 3.967, 6.68], [0.458, 6.363, 4.468], [4.825, 10.426, 7.502], [6.534, 7.161, 1.086], [8.983, 10.161, 0.439], [9.196, 1.989, 5.602], [0.836, 8.862, 2.953], [2.041, 0.141, 7.939], [8.291, 6.818, 4.032], [1.743, 6.334, 2.077], [3.467, 5.89, 6.674], [8.291, 8.564, 6.44], [6.368, 1.517, 5.484], [5.2, 4.921, 9.026], [5.971, 10.099, 3.564], [4.279, 3.805, 0.756], [9.277, 7.377, 0.851], [7.749, 8.103, 9.082], [3.107, 7.617, 4.381], [7.495, 0.327, 7.834]], "Ti": [[6.655, 4.933, 7.757], [2.433, 0.514, 6.019], [7.756, 8.43, 0.585], [6.887, 5.623, 3.396]]}}, "structure_relaxed_by_dft": {"cubic_cell_side_angstrom": 10.433, "positions_angstrom": {"Al": [[7.672, 2.489, 4.827], [0.044, 2.308, 4.425], [10.29, 10.334, 9.724], [1.292, 8.821, 7.526], [3.636, 9.75, 8.643], [5.081, 1.141, 4.246], [1.166, 5.091, 3.306], [2.254, 7.79, 2.822], [1.08, 5.516, 8.084], [2.722, 10.377, 1.249]], "Hf": [[7.359, 8.59, 4.384], [6.348, 8.961, 7.631], [3.275, 3.863, 6.096], [3.842, 3.382, 2.762], [1.077, 2.394, 1.039], [7.86, 1.804, 9.201], [9.091, 5.505, 0.309], [4.071, 6.598, 8.623], [5.779, 5.184, 0.562], [6.8, 0.7, 1.891], [5.503, 1.926, 7.322], [9.853, 10.062, 2.409], [9.089, 7.281, 7.845]], "Mg": [[8.895, 0.144, 6.302], [0.056, 8.278, 4.692], [4.456, 8.916, 3.946], [2.665, 5.289, 0.642], [8.654, 3.193, 2.159], [1.36, 2.243, 8.106], [3.991, 2.1, 10.216], [4.9, 8.384, 0.658], [9.21, 5.329, 5.043], [4.845, 6.889, 5.591], [2.028, 6.48, 5.525]], "O": [[3.684, 0.113, 4.769], [7.965, 1.751, 3.253], [5.745, 8.73, 5.721], [2.089, 2.625, 9.842], [5.832, 7.153, 3.864], [5.864, 6.71, 7.341], [8.303, 5.697, 6.887], [1.202, 9.463, 5.865], [2.333, 5.701, 9.227], [7.474, 4.245, 4.518], [3.635, 0.058, 10.222], [7.655, 2.184, 0.707], [2.601, 4.686, 4.352], [5.264, 4.888, 2.736], [10.296, 9.032, 8.54], [7.957, 9.23, 2.413], [1.457, 1.875, 5.39], [7.419, 3.108, 7.761], [0.092, 1.506, 2.802], [6.312, 9.782, 0.519], [1.934, 3.903, 2.056], [10.037, 5.779, 8.999], [3.424, 8.929, 2.024], [9.196, 9.765, 4.432], [5.724, 1.906, 9.288], [5.274, 1.835, 2.55], [0.998, 0.096, 0.694], [7.692, 4.92, 1.807], [9.968, 1.487, 8.981], [4.228, 6.523, 0.325], [2.809, 8.234, 8.119], [1.399, 4.078, 7.127], [4.982, 8.445, 9.082], [10.207, 3.955, 3.813], [7.482, 5.132, 9.629], [3.41, 2.108, 7.158], [2.823, 1.571, 1.903], [4.16, 2.667, 4.629], [0.694, 7.042, 7.051], [10.025, 3.807, 0.85], [5.306, 3.953, 6.682], [0.453, 6.353, 4.455], [4.8, 10.402, 7.481], [6.54, 7.15, 1.086], [8.954, 10.184, 0.435], [9.186, 1.992, 5.596], [0.851, 8.852, 2.957], [2.027, 0.139, 7.934], [8.285, 6.811, 4.03], [1.745, 6.322, 2.07], [3.459, 5.878, 6.672], [8.262, 8.555, 6.422], [6.371, 1.507, 5.475], [5.196, 4.908, 9.015], [5.967, 10.09, 3.556], [4.268, 3.794, 0.755], [9.283, 7.39, 0.847], [7.734, 8.097, 9.066], [3.11, 7.597, 4.378], [7.463, 0.331, 7.815]], "Ti": [[6.656, 4.917, 7.754], [2.439, 0.513, 6.012], [7.75, 8.425, 0.578], [6.88, 5.633, 3.385]]}}, "run_times": ["melt and quench on the learned potential PET-MAD-S 1.6 (with VASP's single points, to correct its pressure), 6 runs (98 to 100 atoms): 3,566 to 4,137 s each on 4 vCPUs (Intel Xeon).", "r²SCAN+rVV10 relaxation in VASP, 6 runs (98 to 100 atoms): 395 to 705 s each on 16 vCPUs (AMD EPYC, Intel Xeon).", "r²SCAN response to a field in VASP, 4 runs (98 to 100 atoms): 922 to 1,753 s each on 16 vCPUs (AMD EPYC, Intel Xeon).", "r²SCAN+rVV10 force constants in VASP, 4 runs (98 to 100 atoms): 589 to 823 s each on 16 vCPUs (AMD EPYC).", "r²SCAN+rVV10 elastic constants in VASP, 6 runs (98 to 100 atoms): 779 to 1,487 s each on 16 vCPUs (AMD EPYC, Intel Xeon).", "HSE06 levels in VASP, 4 runs (98 to 100 atoms): 120 to 173 s each on 16 vCPUs (AMD EPYC, Intel Xeon).", "r²SCAN optical spectrum in VASP, 4 runs (98 to 100 atoms): 463 to 935 s each on 16 vCPUs (AMD EPYC, Intel Xeon)."]}